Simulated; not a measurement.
{"material": "amorphous SiO₂/largely crystalline HfO₂ with an oxide layer of 50% Nd and 50% P", "family": "dipole layers between amorphous silica and largely crystalline hafnia", "design": {"dopant": "Nd", "codopant": "P", "share": 50}, "added_cations_1e14_per_cm2": {"Nd": 3.63, "P": 3.63}, "method": "Learned potentials made this structure. NEP89 quenched the two films, and PET-MAD relaxed them, and then, with every mass set to 25 u, melted the middle of the stack at 5000 K, held it at 3200 K for 4.5 ps, cooled it to 1400 K in 9 ps and then to 100 K, and relaxed it. r²SCAN in our DFT code at 500 eV (PAW, Γ point, dipole correction) then relaxed it for up to 12 steps, towards 0.12 eV/Å. Atoms tagged 0 stayed where the potentials put them, and those tagged 2 moved as one body. The undoped stacks' and crystalline oxides' values were calculated beforehand in our DFT code, with the same PAW files. A threshold shift is the vacuum step of a blank, which is the same stack with a layer of HfO₂, less this stack's. The learned potential is poor for open 4f shells, so it melted La in place of Nd, and only the DFT relaxation tells the two apart. There Nd is trivalent, with its 4f electrons held in the core, so their levels are left out of the gap. In trials with P alone, no chain of bonds joined the silica to the hafnia in 3 of 16 cells. The shift of such a cell is that of two separate faces with the oxide between them, and not of a bonded gate stack.", "check_against_measurements": "This method missed its check: for six elements, differences between mean shifts were 0.32 V off, where 0.25 was allowed and predicting no change gives 0.44. That supports a large change's direction, and not its size. The other quantities are unchecked. No measured shift was compared for Nd. No measured shift was compared for P.", "limits": "There is no silicon channel, gate metal or fixed charge, and the layer was put at the interface by hand. The potentials have no explicit long-range electrostatics. PET-MAD's energies favour large dipoles more than r²SCAN's do, so it probably exaggerates differences between layers. The slab's free faces can set its gap. The melt's height is fixed by an assumed volume for each oxide, which the added thickness mostly repeats.", "note": "This is one small glass. Its step scatters from glass to glass by 0.6 to 1.2 V, depending on the layer, so only the mean of many is a prediction. A state's shares are as our DFT code divides it among the atoms, and another division would give other shares.", "caution": "Some of these results are doubtful; see the notes after them.", "zero_of_the_shifts": "The blank only adds HfO₂ to HfO₂, which should shift nothing, yet its vacuum step lies 0.26 ± 0.05 V from that of the stack with no layer, for an unknown cause. So the zero of these shifts is unsure by about that much, and those from the blank were mostly more negative than the measured ones.", "threshold_shift_of_all_cells_V": {"mean": -0.519, "standard_error": 0.081, "cells": 128, "mean_from_the_stack_with_no_layer": -0.254}, "r2SCAN": {"vacuum_step_hafnia_less_silica_eV": -0.503, "slab_gap_eV": 3.785, "highest_filled_state_shares": {"Si": 0.01, "O": 0.96, "Hf": 0.02, "Nd": 0.0, "P": 0.02}, "lowest_empty_state_shares": {"Si": 0.37, "O": 0.6, "Hf": 0.01, "Nd": 0.02, "P": 0.0}, "threshold_shift_V": -0.916, "largest_force_left_eV_per_angstrom": 0.114, "dopants": {"Nd": {"effective_coordination_number": 5.64, "oxygen_bond_angstrom": 2.413, "share_of_its_oxygens_on_Si": 0.3, "share_of_its_oxygens_on_Hf": 0.65}, "P": {"effective_coordination_number": 3.96, "oxygen_bond_angstrom": 1.541, "share_of_its_oxygens_on_Si": 0.12, "share_of_its_oxygens_on_Hf": 0.75}}, "Si_O_Si_bridges": 42, "oxygens_on_one_Si": 11, "O_O_bonds": 0}, "structure_from_the_learned_potentials": {"cell_angstrom": [10.5, 10.5, 30.0], "elements": "Si O O Si Si Si Si O O Si Si O Si O O O O O O Si O O Si O O O O Si O Si O Si O O O O O O Si O O O Si O Si O Si Si O Si O Si Si O O Si O O O O O O O Si O Si O O O O O O O O O Hf Hf Hf O O O Hf O Hf O Hf O Hf Hf Hf O O O Hf O O Hf Hf O O Hf Hf O O O Hf O O Hf O O Hf O O O O O Hf Hf O O Hf O O Hf O O Hf Hf O O O O O O O O O O O Hf O O O O Nd O P O O O P Nd O P O O O O Nd O Nd O O O O O P", "tags": "000110000011010101110110011001011111011101001111100011011110010010101010121212222212222122112112112121211122111211212122112212222111211211211122111111111111111111111111", "positions_angstrom": [[0.76, 0.581, 5.958], [4.452, 4.374, 8.124], [8.65, 3.185, 6.847], [4.981, 3.107, 11.521], [9.87, 5.314, 10.39], [4.683, 7.5, 6.657], [5.706, 1.906, 6.05], [0.191, 9.733, 6.665], [2.17, 0.05, 5.306], [8.631, 1.666, 6.258], [6.195, 7.393, 10.578], [4.606, 7.379, 10.441], [9.533, 9.768, 7.807], [1.844, 5.824, 15.765], [4.379, 6.017, 6.045], [0.732, 6.507, 13.496], [1.183, 1.844, 6.883], [0.229, 8.912, 11.738], [7.322, 5.619, 14.051], [8.514, 0.744, 12.662], [5.341, 3.475, 5.786], [4.969, 10.389, 11.782], [0.657, 4.9, 13.044], [3.704, 10.429, 7.56], [3.813, 7.754, 8.013], [4.815, 7.692, 13.909], [7.771, 2.112, 13.148], [9.352, 4.511, 7.451], [2.787, 3.875, 6.147], [1.222, 7.118, 14.972], [4.206, 8.718, 5.667], [2.771, 4.632, 15.108], [10.312, 9.547, 9.237], [9.759, 4.328, 13.554], [1.945, 4.185, 13.749], [7.665, 0.145, 11.369], [7.197, 1.58, 5.508], [5.892, 10.276, 9.365], [3.253, 4.329, 9.222], [8.502, 5.18, 11.25], [8.646, 0.603, 7.5], [3.972, 3.925, 10.574], [1.56, 3.396, 7.095], [2.054, 3.38, 8.64], [3.265, 7.317, 9.458], [5.879, 4.037, 12.413], [0.707, 10.312, 12.524], [3.587, 0.764, 11.458], [2.043, 8.248, 9.941], [7.62, 7.162, 7.806], [9.89, 1.242, 5.265], [4.726, 0.668, 8.591], [6.203, 0.459, 10.828], [3.947, 2.107, 12.331], [8.622, 8.436, 7.803], [0.422, 8.372, 10.209], [6.996, 6.886, 9.296], [3.698, 1.071, 9.829], [6.002, 2.083, 10.698], [9.582, 4.357, 9.047], [0.354, 4.46, 6.816], [10.189, 6.907, 10.008], [4.675, 0.869, 5.331], [4.265, 4.461, 6.5], [10.042, 0.914, 12.142], [3.661, 10.243, 5.935], [2.67, 5.825, 9.413], [8.454, 5.859, 7.222], [10.422, 7.878, 15.522], [5.608, 1.663, 7.668], [0.608, 4.848, 11.382], [6.298, 7.531, 6.919], [7.424, 5.183, 20.803], [6.562, 1.557, 24.733], [4.245, 5.088, 14.762], [5.124, 1.556, 23.207], [5.811, 6.263, 15.247], [10.38, 5.051, 23.203], [6.236, 10.305, 22.92], [9.007, 5.05, 24.671], [3.71, 6.811, 22.728], [10.374, 1.555, 23.204], [10.11, 2.232, 15.544], [5.122, 8.557, 23.213], [3.708, 10.309, 22.725], [7.709, 10.304, 24.305], [8.968, 3.296, 22.72], [6.236, 5.236, 18.875], [7.712, 6.803, 24.305], [7.713, 3.3, 24.303], [7.261, 7.818, 15.592], [2.812, 1.56, 17.858], [3.751, 8.561, 24.685], [3.747, 6.778, 20.562], [10.333, 8.453, 20.967], [8.962, 6.806, 22.72], [8.74, 10.23, 20.498], [4.48, 10.372, 20.496], [1.31, 8.556, 24.732], [10.183, 5.3, 21.126], [2.459, 6.806, 24.31], [7.955, 3.236, 20.788], [6.245, 3.304, 22.912], [7.477, 1.255, 20.56], [2.671, 10.456, 20.017], [1.192, 1.002, 19.357], [0.996, 3.303, 22.912], [6.568, 5.052, 24.733], [3.583, 3.468, 20.561], [4.95, 6.794, 19.019], [2.492, 8.164, 14.829], [2.461, 3.303, 24.306], [4.807, 8.501, 21.129], [10.379, 0.943, 20.874], [0.988, 6.805, 22.919], [9.533, 3.269, 19.756], [0.986, 10.306, 22.919], [0.561, 4.535, 19.505], [2.457, 10.307, 24.309], [9.003, 8.556, 24.675], [0.143, 3.906, 17.505], [8.676, 6.742, 20.532], [3.752, 1.556, 24.681], [3.718, 3.302, 22.724], [7.886, 4.171, 12.852], [6.237, 6.806, 22.922], [1.316, 5.053, 24.732], [10.373, 8.556, 23.205], [5.128, 5.053, 23.208], [7.742, 8.507, 20.606], [0.031, 1.377, 17.737], [4.728, 1.782, 21.075], [8.959, 10.306, 22.718], [6.628, 3.233, 19.192], [6.137, 5.337, 16.929], [6.563, 8.555, 24.735], [1.709, 2.855, 20.017], [0.48, 9.383, 18.783], [1.31, 1.559, 24.734], [7.751, 6.563, 18.715], [6.963, 1.361, 18.236], [4.839, 5.004, 21.019], [3.756, 5.054, 24.677], [9.002, 1.55, 24.678], [10.499, 6.862, 19.116], [6.615, 8.476, 17.817], [6.97, 7.792, 11.834], [4.031, 8.44, 14.978], [2.402, 5.214, 20.243], [7.033, 0.304, 16.435], [5.548, 10.463, 18.828], [3.717, 2.651, 17.354], [8.55, 7.679, 13.776], [8.412, 2.605, 17.319], [0.685, 8.148, 19.661], [4.033, 3.648, 18.516], [0.69, 10.145, 14.091], [8.321, 10.323, 18.534], [8.302, 10.186, 13.881], [5.907, 0.983, 14.783], [2.159, 0.19, 11.858], [9.852, 10.298, 15.918], [2.134, 7.885, 19.988], [2.937, 3.397, 16.205], [4.22, 9.953, 14.919], [4.555, 7.837, 16.313], [5.077, 2.142, 16.82], [9.915, 2.645, 16.99]]}, "structure_after_r2SCAN": {"cell_angstrom": [10.5, 10.5, 30.0], "elements": "Si O O Si Si Si Si O O Si Si O Si O O O O O O Si O O Si O O O O Si O Si O Si O O O O O O Si O O O Si O Si O Si Si O Si O Si Si O O Si O O O O O O O Si O Si O O O O O O O O O Hf Hf Hf O O O Hf O Hf O Hf O Hf Hf Hf O O O Hf O O Hf Hf O O Hf Hf O O O Hf O O Hf O O Hf O O O O O Hf Hf O O Hf O O Hf O O Hf Hf O O O O O O O O O O O Hf O O O O Nd O P O O O P Nd O P O O O O Nd O Nd O O O O O P", "tags": "000110000011010101110110011001011111011101001111100011011110010010101010121212222212222122112112112121211122111211212122112212222111211211211122111111111111111111111111", "positions_angstrom": [[0.76, 0.581, 5.958], [4.452, 4.374, 8.124], [8.65, 3.185, 6.847], [5.057, 3.068, 11.428], [9.918, 5.347, 10.328], [4.683, 7.5, 6.657], [5.706, 1.906, 6.05], [0.191, 9.733, 6.665], [2.17, 0.05, 5.306], [8.631, 1.666, 6.258], [6.214, 7.349, 10.587], [4.629, 7.364, 10.438], [9.533, 9.768, 7.807], [1.889, 5.687, 15.537], [4.379, 6.017, 6.045], [0.679, 6.37, 13.326], [1.183, 1.844, 6.883], [0.282, 8.875, 11.717], [7.475, 5.5, 13.894], [8.585, 0.633, 12.513], [5.341, 3.475, 5.786], [5.107, 10.364, 11.754], [0.711, 4.772, 12.846], [3.704, 10.429, 7.56], [3.813, 7.754, 8.013], [4.766, 7.551, 13.6], [7.742, 1.962, 12.98], [9.352, 4.511, 7.451], [2.787, 3.875, 6.147], [1.221, 6.989, 14.787], [4.206, 8.718, 5.667], [2.828, 4.525, 14.832], [10.33, 9.562, 9.223], [9.868, 4.075, 13.337], [2.03, 4.088, 13.471], [7.788, 0.105, 11.15], [7.197, 1.58, 5.508], [5.891, 10.225, 9.291], [3.251, 4.318, 9.225], [8.592, 5.273, 11.25], [8.646, 0.603, 7.5], [3.942, 3.826, 10.556], [1.56, 3.396, 7.095], [2.054, 3.38, 8.64], [3.289, 7.311, 9.463], [6.003, 4.069, 12.178], [0.772, 10.262, 12.544], [3.679, 0.71, 11.487], [2.077, 8.267, 9.91], [7.62, 7.162, 7.806], [9.89, 1.242, 5.265], [4.726, 0.668, 8.591], [6.291, 0.421, 10.721], [4.12, 2.052, 12.343], [8.622, 8.436, 7.803], [0.461, 8.386, 10.176], [7.002, 6.864, 9.287], [3.716, 1.017, 9.854], [6.043, 2.036, 10.568], [9.582, 4.357, 9.047], [0.354, 4.46, 6.816], [10.237, 6.927, 9.927], [4.675, 0.869, 5.331], [4.265, 4.461, 6.5], [10.131, 0.867, 12.078], [3.661, 10.243, 5.935], [2.698, 5.82, 9.424], [8.454, 5.859, 7.222], [10.405, 7.722, 15.335], [5.608, 1.663, 7.668], [0.687, 4.797, 11.198], [6.298, 7.531, 6.919], [7.45, 5.006, 20.378], [6.566, 1.386, 24.267], [4.291, 4.984, 14.466], [5.128, 1.385, 22.741], [5.86, 6.17, 14.931], [10.383, 4.88, 22.737], [6.24, 10.134, 22.454], [9.011, 4.879, 24.205], [3.714, 6.64, 22.262], [10.378, 1.384, 22.738], [9.913, 1.987, 15.133], [5.125, 8.386, 22.747], [3.712, 10.138, 22.259], [7.713, 10.133, 23.839], [8.972, 3.124, 22.254], [6.228, 5.076, 18.495], [7.716, 6.632, 23.84], [7.716, 3.129, 23.837], [7.281, 7.721, 15.323], [2.876, 1.379, 17.487], [3.755, 8.39, 24.219], [3.73, 6.618, 20.1], [10.365, 8.281, 20.472], [8.966, 6.634, 22.255], [8.768, 10.031, 20.048], [4.411, 10.196, 20.065], [1.314, 8.385, 24.266], [10.222, 5.152, 20.658], [2.463, 6.634, 23.844], [7.968, 3.061, 20.336], [6.249, 3.133, 22.446], [7.51, 1.067, 20.065], [2.592, 10.251, 19.631], [1.203, 0.866, 18.914], [1.0, 3.132, 22.446], [6.572, 4.88, 24.267], [3.584, 3.302, 20.118], [4.964, 6.657, 18.589], [2.483, 8.021, 14.595], [2.465, 3.132, 23.84], [4.786, 8.335, 20.673], [10.382, 0.788, 20.418], [0.992, 6.634, 22.453], [9.555, 3.128, 19.324], [0.99, 10.135, 22.453], [0.568, 4.386, 19.022], [2.461, 10.136, 23.843], [9.007, 8.384, 24.21], [0.099, 3.723, 17.02], [8.691, 6.569, 20.076], [3.756, 1.385, 24.216], [3.721, 3.131, 22.258], [7.988, 4.05, 12.722], [6.241, 6.635, 22.456], [1.319, 4.882, 24.266], [10.377, 8.385, 22.739], [5.132, 4.882, 22.742], [7.749, 8.33, 20.212], [0.021, 1.21, 17.305], [4.722, 1.603, 20.61], [8.962, 10.135, 22.252], [6.597, 3.06, 18.796], [6.132, 5.164, 16.553], [6.567, 8.384, 24.269], [1.716, 2.705, 19.563], [0.458, 9.219, 18.274], [1.314, 1.388, 24.268], [7.737, 6.413, 18.302], [6.929, 1.169, 17.854], [4.845, 4.849, 20.549], [3.76, 4.883, 24.211], [9.006, 1.379, 24.212], [10.496, 6.692, 18.614], [6.563, 8.316, 17.489], [7.027, 7.779, 11.806], [4.021, 8.315, 14.683], [2.413, 5.046, 19.772], [7.074, 0.106, 16.075], [5.514, 10.269, 18.417], [3.755, 2.477, 16.952], [8.664, 7.526, 13.57], [8.374, 2.428, 17.004], [0.688, 7.979, 19.143], [4.077, 3.486, 18.093], [0.695, 10.045, 14.088], [8.322, 10.068, 18.091], [8.345, 9.992, 13.638], [5.901, 0.783, 14.428], [2.264, 0.137, 11.928], [9.639, 10.067, 15.791], [2.142, 7.708, 19.436], [2.948, 3.224, 15.84], [4.194, 9.822, 14.584], [4.595, 7.748, 16.011], [5.103, 1.966, 16.387], [9.846, 2.457, 16.563]]}, "notes_on_the_results": {"known_limit": "Where our DFT code holds a lanthanide's 4f shell in the core, it uses pslibrary's PAW files with an added f projector. That projector was set by agreement with VASP, so a repeat in VASP isn't wholly independent. "}, "run_times": ["melt and quench of 2 cells with the learned potential PET-MAD, 64 runs (168 atoms): 2,090 to 5,038 s each on 4 vCPUs (AMD EPYC, Intel Xeon).", "r²SCAN relaxation in our DFT code, 128 runs (168 atoms): 156 to 801 s each on 16 vCPUs (AMD EPYC, Intel Xeon).", "HSE06 single point in our DFT code, 4 runs (168 atoms): 459 to 855 s each on 16 vCPUs (AMD EPYC, Intel Xeon)."]}